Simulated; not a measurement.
{"formula": "Ba2ZnO3", "space_group": "C2/c", "property": "spin–orbit splittings at the band edges", "method": {"name": "r²SCAN with spin–orbit coupling", "program": "dft", "known_error": "In our tests on 11 semiconductors with no atom heavier than tellurium, r²SCAN's split-off energies were typically 5% under the measured ones (in Carrier and Wei, arXiv:cond-mat/0403409), while its gaps are usually too narrow, and its spin splittings have had only one test against measurement (Sakano et al., arXiv:1205.3005)."}, "notes": ["The bands, and so the gap, were made self-consistent with spin–orbit coupling, with no atom moved.", "The crystal has an inversion, which with time reversal keeps every level twofold, so no band's spins are split.", "Coordinates of k are in the reciprocal axes of the conventional cell.", "The remaining notes are on the crystal's structure and ground state.", "A crystal with this formula and space group has been made, but this one began from another, predicted structure, and needn't have the same arrangement of atoms.", "The gap in r²SCAN is typically 20 to 30% too narrow, by our tests."], "values": {"r²SCAN_gap_without_the_coupling_eV": 3.52, "r²SCAN_gap_with_the_coupling_eV": 3.52, "valence_top_at": "near k = (1, 0, −0.33)", "conduction_bottom_at": "Γ", "valence_spin_splitting_meV": 0, "valence_spin_splitting_coefficient_α_eV_Å": 0, "conduction_spin_splitting_meV": 0, "conduction_spin_splitting_coefficient_α_eV_Å": 0}, "structure": {"cell": {"a": 10.648, "b": 6.598, "c": 6.818, "beta": 112.9}, "sites": [["Ba", "8f", 0.1628, 0.1643, 0.1909], ["Zn", "4e", 0, 0.6003, 0.25], ["O", "4e", 0, 0.8922, 0.25], ["O", "8f", 0.1588, 0.4783, 0.447]], "relaxed_in": "r²SCAN", "starting_structure": "a calculated one from the Alexandria database"}, "ground_state": {"method": "r²SCAN", "program": "dft", "energy_above_hull_meV_per_atom": 48, "magnetic_order": "none"}, "notes_on_the_results": {"notes": ["Without the coupling, neither edge is a threefold level that lies clear of the other bands, so no split-off energy is given.", "The remaining notes are on the crystal's structure and ground state.", "The crystal lies 48 meV per atom above another structure of this formula, a measured one (COD 2002534) in space group C2/c too but with its atoms arranged differently."]}, "run_times": {"this_property": ["r²SCAN+SOC single point with band energies (12 atoms, 48 k-points, with a search for the band edges over many further k-points): 14 s on 16 vCPUs (AMD EPYC)."]}}